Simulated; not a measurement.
{"formula": "Ba2GeSe2S2", "space_group": "P2_1/m", "property": "spin–orbit splittings at the band edges", "method": {"name": "r²SCAN with spin–orbit coupling", "program": "dft", "known_error": "In our tests on 11 semiconductors with no atom heavier than tellurium, r²SCAN's split-off energies were typically 5% under the measured ones (in Carrier and Wei, arXiv:cond-mat/0403409), while its gaps are usually too narrow, and its spin splittings have had only one test against measurement (Sakano et al., arXiv:1205.3005)."}, "notes": ["The bands, and so the gap, were made self-consistent with spin–orbit coupling, with no atom moved.", "The crystal has an inversion, which with time reversal keeps every level twofold, so no band's spins are split.", "Coordinates of k are in the reciprocal axes of the conventional cell.", "The remaining notes are on the crystal's structure and ground state.", "The gap in r²SCAN+rVV10 is typically 20 to 30% too narrow, by our tests."], "structure": {"cell": {"a": 6.668, "b": 7.05, "c": 9.115, "beta": 109.85}, "sites": [["Ba", "2e", 0.1761, 0.25, 0.4079], ["Ba", "2e", 0.2943, 0.25, 0.9603], ["Ge", "2e", 0.7007, 0.25, 0.7809], ["Se", "4f", 0.4759, 0.513, 0.7143], ["S", "2e", 0.8575, 0.25, 0.0404], ["S", "2e", 0.9224, 0.25, 0.6478]], "relaxed_in": "r²SCAN+rVV10", "starting_structure": "a calculated one from the Open Quantum Materials Database"}, "values": {"r²SCAN_gap_without_the_coupling_eV": 2.13, "r²SCAN_gap_with_the_coupling_eV": 2.11, "valence_top_at": "Γ", "conduction_bottom_at": "zone-boundary point k = (0.5, 0, 0)", "valence_spin_splitting_meV": 0, "valence_spin_splitting_coefficient_α_eV_Å": 0, "conduction_spin_splitting_meV": 0, "conduction_spin_splitting_coefficient_α_eV_Å": 0}, "ground_state": {"method": "r²SCAN+rVV10", "program": "dft", "energy_above_hull_meV_per_atom": 36, "magnetic_order": "none"}, "notes_on_the_results": {"notes": ["Without the coupling, neither edge is a threefold level that lies clear of the other bands, so no split-off energy is given.", "The remaining notes are on the crystal's structure and ground state.", "The crystal lies 36 meV per atom above another structure of this formula, one from OQMD in space group P2_1/m too but with its atoms arranged differently."]}, "run_times": {"this_property": ["r²SCAN single point, 2 runs (14 atoms): 10 s (24 k-points) and 34 s (96 k-points) on 4 vCPUs (Intel Xeon).", "r²SCAN single point with band energies, 2 runs (14 atoms, 24 k-points): 7 s (bands at 33 k-points) and 15 s (bands at 85 k-points) on 16 vCPUs.", "r²SCAN+SOC single point with band energies (14 atoms, 24 k-points, with a search for the band edges over many further k-points): 23 s on 16 vCPUs (AMD EPYC).", "Together these used 15 vCPU-minutes."]}}